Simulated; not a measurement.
{"material": "amorphous SiO₂/largely crystalline HfO₂ with an oxide layer of 50% Sc and 50% Tc", "family": "dipole layers between amorphous silica and largely crystalline hafnia", "design": {"dopant": "Sc", "codopant": "Tc", "share": 50}, "added_cations_1e14_per_cm2": {"Sc": 3.63, "Tc": 3.63}, "method": "Learned potentials made this structure. NEP89 quenched the two films, and PET-MAD relaxed them, and then, with every mass set to 25 u, melted the middle of the stack at 5000 K, held it at 3200 K for 4.5 ps, cooled it to 1400 K in 9 ps and then to 100 K, and relaxed it. r²SCAN at 500 eV (PAW, Γ point, dipole correction) then relaxed it for up to 12 steps, towards 0.12 eV/Å. Atoms tagged 0 stayed where the potentials put them, and those tagged 2 moved as one body. The undoped stacks' and crystalline oxides' values were calculated beforehand in the DFT code, with the same PAW files. A threshold shift is the vacuum step of a blank, which is the same stack with a layer of HfO₂, less this stack's. In trials with Tc alone, no chain of bonds joined the silica to the hafnia in 8 of 11 cells. The shift of such a cell is that of two separate faces with the oxide between them, and not of a bonded gate stack.", "check_against_measurements": "This method missed its check: for six elements, differences between mean shifts were 0.32 V off, where 0.25 was allowed and predicting no change gives 0.44. That supports a large change's direction, and not its size. The other quantities are unchecked. Measured with Sc alone, in other stacks: −0.05 V for a whole film of its oxide, with fixed charge taken out (Adachi et al., ECS Transactions 11(4), 157, 2007). No measured shift was compared for Tc.", "limits": "There is no silicon channel, gate metal or fixed charge, and the layer was put at the interface by hand. The potentials have no explicit long-range electrostatics. PET-MAD's energies favour large dipoles more than r²SCAN's do, so it probably exaggerates differences between layers. The slab's free faces can set its gap. The melt's height is fixed by an assumed volume for each oxide, which the added thickness mostly repeats.", "note": "This is one small glass. Its step scatters from glass to glass by 0.6 to 1.2 V, depending on the layer, so only the mean of many is a prediction. A state's shares are as the DFT code divides it among the atoms, and another division would give other shares.", "zero_of_the_shifts": "The blank only adds HfO₂ to HfO₂, which should shift nothing, yet its vacuum step lies 0.26 ± 0.05 V from that of the stack with no layer, for an unknown cause. So the zero of these shifts is unsure by about that much, and those from the blank were mostly more negative than the measured ones. This layer's mean shift is negative from the blank and positive from the stack with no layer, so the calculation doesn't show which way it moves a threshold.", "threshold_shift_of_all_cells_V": {"mean": -0.241, "standard_error": 0.084, "cells": 105, "mean_from_the_stack_with_no_layer": 0.039}, "r2SCAN": {"vacuum_step_hafnia_less_silica_eV": 0.336, "slab_gap_eV": 0.501, "highest_filled_state_shares": {"Si": 0.0, "O": 0.94, "Hf": 0.04, "Sc": 0.01, "Tc": 0.0}, "lowest_empty_state_shares": {"Si": 0.01, "O": 0.49, "Hf": 0.01, "Sc": 0.01, "Tc": 0.49}, "threshold_shift_V": -1.864, "largest_force_left_eV_per_angstrom": 0.422, "dopants": {"Sc": {"effective_coordination_number": 4.43, "oxygen_bond_angstrom": 2.048, "share_of_its_oxygens_on_Si": 0.2, "share_of_its_oxygens_on_Hf": 0.65}, "Tc": {"effective_coordination_number": 3.97, "oxygen_bond_angstrom": 1.729, "share_of_its_oxygens_on_Si": 0.06, "share_of_its_oxygens_on_Hf": 0.44}}, "Si_O_Si_bridges": 46, "oxygens_on_one_Si": 4, "O_O_bonds": 0}, "structure_from_the_learned_potentials": {"cell_angstrom": [10.5, 10.5, 31.0], "elements": "Si O O O O O O O O O Si O Si O O Si Si Si O O O O Si O O O O O Si O O Si O O O Si Si O O O O O O O O Si O Si O O Si Si Si O Si Si Si Si O O Si O O Si O O O Si O O Si O O O Hf Hf Hf O O Hf Hf O O O O Hf O O O Hf O O Hf O O O Hf O O Hf Hf Hf O Hf O O O O Hf O Hf O O O Hf Hf O O O O Hf O Hf O Hf O O O O Hf O O O O O O O Hf O O O O Hf Hf O O O O Sc O O O Tc O O O Sc Tc Sc O Tc O Tc Sc O O O O O O O O", "tags": "1011111110001011000010010010010011111100010010001011111110001100110001112112111111112222111212121212212112212222211121222121221212221121112112221111111111111111111111111111", "positions_angstrom": [[7.047, 4.014, 12.75], [1.604, 3.578, 8.883], [8.946, 1.432, 10.183], [1.606, 1.934, 10.981], [7.108, 3.988, 14.375], [8.077, 9.546, 9.91], [7.45, 0.277, 12.085], [7.535, 5.438, 12.23], [5.547, 9.391, 10.796], [5.848, 6.997, 9.246], [1.526, 3.075, 7.35], [8.261, 9.441, 5.619], [8.606, 1.404, 11.789], [1.726, 1.472, 7.285], [9.736, 6.739, 12.064], [0.473, 7.697, 11.682], [8.939, 3.014, 6.265], [4.393, 4.19, 7.292], [9.164, 0.213, 7.742], [5.529, 4.785, 6.234], [3.445, 3.754, 10.77], [5.599, 0.946, 6.448], [9.341, 0.075, 6.124], [0.128, 9.132, 12.263], [7.541, 5.536, 7.803], [2.897, 3.779, 6.686], [3.376, 2.374, 12.98], [0.413, 10.182, 5.862], [8.28, 0.438, 9.062], [1.642, 6.826, 12.454], [4.138, 5.215, 8.525], [7.196, 8.347, 6.251], [1.029, 4.476, 11.349], [7.426, 8.084, 12.008], [2.884, 9.308, 10.374], [0.367, 10.396, 13.262], [2.046, 8.466, 9.261], [5.486, 3.915, 12.41], [1.435, 9.415, 8.102], [3.192, 10.084, 6.214], [8.231, 4.339, 5.562], [10.497, 10.054, 14.78], [5.116, 2.912, 7.988], [6.744, 0.899, 8.777], [8.35, 6.647, 9.989], [7.1, 5.345, 6.244], [7.702, 2.66, 7.289], [7.386, 6.855, 8.747], [3.152, 7.462, 8.659], [7.171, 6.848, 5.563], [1.879, 3.434, 10.433], [4.295, 6.541, 9.422], [2.717, 1.264, 11.977], [7.96, 2.837, 12.183], [4.282, 10.09, 10.073], [8.214, 6.726, 11.583], [7.105, 9.458, 11.204], [1.708, 10.411, 6.846], [7.702, 8.119, 7.781], [9.097, 1.572, 5.473], [3.916, 3.735, 12.314], [5.293, 10.011, 19.151], [4.488, 10.1, 8.443], [6.295, 1.896, 7.586], [0.841, 7.769, 10.106], [3.986, 0.891, 11.0], [5.653, 8.899, 6.269], [4.717, 10.113, 6.834], [10.487, 3.394, 6.776], [3.063, 4.94, 13.101], [1.397, 5.196, 12.755], [4.052, 6.577, 11.008], [4.805, 5.994, 25.526], [1.113, 5.931, 21.915], [7.256, 6.539, 18.397], [6.244, 9.497, 24.0], [9.823, 8.72, 16.151], [4.774, 3.252, 15.89], [0.859, 8.343, 17.465], [8.726, 0.913, 21.48], [2.185, 7.542, 21.282], [9.034, 5.62, 21.703], [8.864, 2.997, 21.356], [6.543, 6.278, 21.849], [2.364, 5.996, 25.475], [0.994, 2.496, 23.995], [10.056, 9.496, 25.526], [5.129, 0.747, 23.709], [9.131, 9.729, 17.648], [5.378, 7.758, 20.804], [8.997, 3.872, 16.271], [10.378, 7.746, 23.712], [5.583, 0.782, 21.037], [5.13, 7.745, 23.713], [0.236, 4.532, 19.454], [10.38, 4.247, 23.71], [0.4, 6.301, 18.691], [2.364, 2.497, 25.468], [7.348, 0.771, 20.16], [8.91, 4.245, 25.103], [6.247, 2.496, 24.005], [7.198, 4.317, 21.244], [10.056, 5.996, 25.526], [8.544, 7.558, 21.528], [3.323, 3.935, 18.2], [5.129, 4.245, 23.712], [2.405, 0.744, 23.513], [6.584, 4.739, 17.148], [0.995, 5.997, 24.0], [2.364, 9.5, 25.473], [3.657, 4.244, 25.101], [7.614, 2.499, 25.482], [7.657, 4.242, 23.519], [2.205, 6.59, 19.429], [10.482, 4.244, 21.354], [2.273, 7.408, 16.175], [7.657, 0.751, 23.519], [3.647, 1.08, 20.533], [7.656, 7.746, 23.518], [4.804, 9.495, 25.524], [3.658, 0.744, 25.098], [7.833, 5.08, 19.444], [6.244, 5.995, 24.002], [5.444, 4.109, 20.304], [3.658, 7.744, 25.102], [7.614, 9.499, 25.473], [5.956, 9.486, 21.876], [2.407, 4.248, 23.514], [1.36, 9.402, 21.893], [8.909, 7.745, 25.102], [10.058, 2.495, 25.523], [10.378, 0.745, 23.708], [8.99, 9.456, 21.781], [3.625, 8.774, 20.391], [4.805, 2.493, 25.527], [8.233, 7.936, 14.821], [1.101, 2.54, 21.886], [1.788, 0.745, 21.219], [7.614, 5.997, 25.475], [5.961, 9.543, 14.671], [0.52, 7.316, 15.124], [2.407, 7.746, 23.518], [0.994, 9.496, 23.998], [8.91, 0.746, 25.103], [7.375, 7.88, 19.902], [3.645, 5.755, 16.02], [3.918, 6.48, 21.434], [7.072, 1.978, 16.601], [10.332, 9.556, 19.155], [2.081, 3.289, 15.77], [1.265, 5.654, 16.915], [3.584, 0.908, 17.72], [6.488, 7.982, 14.948], [9.107, 6.691, 17.227], [6.22, 7.528, 16.589], [3.484, 8.721, 17.473], [10.282, 5.547, 15.649], [7.306, 3.556, 16.134], [3.774, 6.996, 12.945], [6.324, 2.399, 21.958], [3.391, 4.058, 16.48], [10.396, 0.74, 20.339], [3.605, 10.005, 18.646], [4.013, 5.221, 19.811], [1.94, 0.258, 12.962], [0.449, 4.793, 13.934], [10.186, 7.694, 20.038], [9.898, 1.092, 12.696], [3.173, 7.958, 14.514], [5.286, 6.634, 19.065], [5.687, 6.855, 13.879], [1.871, 10.167, 19.268]]}, "structure_after_r2SCAN": {"cell_angstrom": [10.5, 10.5, 31.0], "elements": "Si O O O O O O O O O Si O Si O O Si Si Si O O O O Si O O O O O Si O O Si O O O Si Si O O O O O O O O Si O Si O O Si Si Si O Si Si Si Si O O Si O O Si O O O Si O O Si O O O Hf Hf Hf O O Hf Hf O O O O Hf O O O Hf O O Hf O O O Hf O O Hf Hf Hf O Hf O O O O Hf O Hf O O O Hf Hf O O O O Hf O Hf O Hf O O O O Hf O O O O O O O Hf O O O O Hf Hf O O O O Sc O O O Tc O O O Sc Tc Sc O Tc O Tc Sc O O O O O O O O", "tags": "1011111110001011000010010010010011111100010010001011111110001100110001112112111111112222111212121212212112212222211121222121221212221121112112221111111111111111111111111111", "positions_angstrom": [[7.163, 4.048, 12.72], [1.604, 3.578, 8.883], [8.999, 1.435, 10.127], [1.689, 2.017, 10.994], [7.352, 3.825, 14.322], [8.092, 9.546, 9.89], [7.522, 0.32, 12.05], [7.664, 5.504, 12.314], [5.581, 9.416, 10.812], [5.848, 6.997, 9.246], [1.526, 3.075, 7.35], [8.261, 9.441, 5.619], [8.67, 1.451, 11.734], [1.726, 1.472, 7.285], [9.819, 6.834, 12.058], [0.569, 7.787, 11.721], [8.939, 3.014, 6.265], [4.393, 4.19, 7.292], [9.164, 0.213, 7.742], [5.529, 4.785, 6.234], [3.537, 3.801, 10.734], [5.599, 0.946, 6.448], [9.341, 0.075, 6.124], [0.215, 9.226, 12.282], [7.541, 5.536, 7.803], [2.897, 3.779, 6.686], [3.532, 2.433, 12.94], [0.413, 10.182, 5.862], [8.28, 0.438, 9.062], [1.762, 6.917, 12.446], [4.138, 5.215, 8.525], [7.196, 8.347, 6.251], [1.14, 4.585, 11.312], [7.49, 8.125, 11.991], [2.919, 9.34, 10.372], [0.46, 10.52, 13.243], [2.071, 8.493, 9.273], [5.59, 4.041, 12.41], [1.435, 9.415, 8.102], [3.192, 10.084, 6.214], [8.231, 4.339, 5.562], [10.642, 10.282, 14.779], [5.116, 2.912, 7.988], [6.744, 0.899, 8.777], [8.351, 6.636, 9.99], [7.1, 5.345, 6.244], [7.702, 2.66, 7.289], [7.386, 6.855, 8.747], [3.162, 7.468, 8.676], [7.171, 6.848, 5.563], [1.959, 3.503, 10.424], [4.302, 6.54, 9.433], [2.819, 1.341, 11.961], [8.004, 2.9, 12.009], [4.32, 10.108, 10.076], [8.299, 6.774, 11.588], [7.145, 9.493, 11.2], [1.708, 10.411, 6.846], [7.702, 8.119, 7.781], [9.097, 1.572, 5.473], [4.026, 3.809, 12.276], [5.682, 10.411, 18.905], [4.488, 10.1, 8.443], [6.295, 1.896, 7.586], [0.868, 7.825, 10.126], [4.046, 0.943, 10.944], [5.653, 8.899, 6.269], [4.717, 10.113, 6.834], [10.487, 3.394, 6.776], [3.166, 4.995, 13.06], [1.518, 5.294, 12.723], [4.108, 6.587, 11.019], [5.328, 6.365, 25.345], [1.617, 6.284, 21.736], [7.633, 6.864, 18.265], [6.766, 9.868, 23.818], [10.083, 8.942, 16.205], [5.1, 3.586, 15.706], [1.221, 8.562, 17.338], [9.067, 1.385, 21.306], [2.634, 7.94, 21.127], [9.513, 5.97, 21.453], [9.365, 3.396, 21.143], [7.033, 6.628, 21.682], [2.886, 6.367, 25.294], [1.516, 2.868, 23.813], [10.578, 9.867, 25.344], [5.652, 1.118, 23.527], [9.46, 9.942, 17.707], [5.836, 8.116, 20.676], [9.209, 4.122, 16.247], [10.9, 8.118, 23.53], [6.041, 1.128, 20.721], [5.653, 8.116, 23.531], [0.759, 4.862, 19.285], [10.902, 4.618, 23.529], [0.932, 6.667, 18.612], [2.886, 2.868, 25.286], [7.819, 1.177, 19.861], [9.432, 4.616, 24.922], [6.769, 2.867, 23.823], [7.662, 4.661, 21.057], [10.578, 6.367, 25.344], [9.03, 7.891, 21.387], [3.794, 4.395, 18.011], [5.652, 4.616, 23.53], [2.927, 1.115, 23.331], [6.832, 5.228, 16.861], [1.517, 6.368, 23.818], [2.886, 9.871, 25.291], [4.18, 4.615, 24.919], [8.137, 2.87, 25.3], [8.18, 4.613, 23.338], [2.726, 6.917, 19.277], [10.992, 4.605, 21.186], [2.572, 7.734, 16.01], [8.179, 1.122, 23.338], [4.073, 1.44, 20.306], [8.179, 8.117, 23.337], [5.327, 9.866, 25.342], [4.18, 1.115, 24.916], [8.213, 5.335, 19.199], [6.766, 6.366, 23.82], [5.86, 4.413, 20.227], [4.181, 8.116, 24.92], [8.136, 9.87, 25.291], [6.457, 9.891, 21.656], [2.93, 4.619, 23.332], [1.799, 9.785, 21.717], [9.431, 8.116, 24.921], [10.58, 2.866, 25.342], [10.9, 1.116, 23.526], [9.463, 9.86, 21.279], [4.089, 9.134, 20.229], [5.327, 2.864, 25.345], [8.43, 8.324, 14.732], [1.639, 2.95, 21.714], [2.243, 1.136, 21.052], [8.137, 6.368, 25.293], [6.098, 9.842, 14.553], [0.787, 7.554, 15.021], [2.929, 8.117, 23.336], [1.517, 9.867, 23.817], [9.432, 1.117, 24.921], [7.864, 8.162, 19.757], [3.921, 6.053, 15.63], [4.383, 6.867, 21.311], [7.203, 2.427, 16.948], [10.562, 9.952, 19.349], [2.405, 3.536, 15.725], [1.684, 5.947, 16.784], [3.873, 1.223, 17.526], [6.702, 8.324, 14.905], [9.42, 6.991, 17.034], [6.495, 7.989, 16.574], [3.806, 9.036, 17.307], [10.6, 5.806, 15.628], [7.528, 3.842, 16.132], [3.967, 7.05, 12.984], [6.931, 2.662, 21.749], [3.716, 4.404, 16.294], [10.84, 1.25, 20.235], [3.947, 10.342, 18.479], [4.448, 5.565, 19.738], [2.032, 0.356, 12.94], [0.577, 4.913, 13.912], [10.761, 7.992, 20.005], [9.964, 1.186, 12.642], [3.381, 8.293, 14.288], [5.713, 6.962, 18.966], [5.912, 7.097, 13.943], [2.234, 10.455, 19.147]]}, "run_times": ["melt and quench of 2 cells with the learned potential PET-MAD, 64 runs (172 atoms): 2,296 to 7,483 s each on 4 vCPUs (AMD EPYC, Intel Xeon).", "r²SCAN relaxation, 128 runs (172 atoms): 174 to 1,281 s each on 16 vCPUs (AMD EPYC, Intel Xeon).", "HSE06 single point, 4 runs (172 atoms): 741 to 2,002 s each on 16 vCPUs (AMD EPYC, Intel Xeon)."]}